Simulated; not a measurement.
{"film": "Ru", "face": "Ru(0001)", "precursor": "Ru(CH2CHCHCH2)(CO)3", "co_reactants": ["O3"], "about": "A calculated cycle of thermal atomic layer deposition (ALD), in growth on one face of the film itself, so it says nothing of nucleation on another material. Its values are calculated, and use a measurement only where they say so. The precursor and the process may never have been tried, and volatility wasn't calculated. * marks an adsorbed species, (g) a gas and (s) a solid. Formulas show which atoms are joined, and no multiple bonds.", "caveat": "In rev-vdW-DF2's tests of this slab with Cl, CO and an adatom, a finer k-mesh than the energies' moved an energy of adsorption by up to 0.01 eV (0.5%), a wider cell (where the site was the same) by 0.01 eV (0.6%), and more held layers by 0.07 eV (3.3%), where the percentages are of those energies' mean size.", "series": ["Thermal ALD on Ru(0001) with O3, in which the metal's precursor changes", "Thermal ALD on Ru(0001) from Ru(CH2CHCHCH2)(CO)3, in which the co-reactant changes", "Thermal ALD from Ru(CH2CHCHCH2)(CO)3 and O3, in which the film or its face changes"], "conditions": "Ru(CH2CHCHCH2)(CO)3 at 10 Pa for 2 s, then O3 at 100 Pa for 10 s, each followed by 5 s in vacuum.", "method": {"slab": "The slab was cut from the crystal at rev-vdW-DF2's lattice (a = 2.711, c = 4.276 Å), and is 6.4 Å thick, with its lowest 50% of atoms held.", "dft": "Plane-wave PAW DFT in our DFT code. Each adsorbed fragment and each step was calculated alone on a slab about 11 to 14 Å wide. Learned potentials proposed poses and paths, and rev-vdW-DF2 gave the structures and the adsorbates' harmonic vibrations. r²SCAN+rVV10, optB88-vdW and RPBE are single points on those. optB88-vdW is close kin to rev-vdW-DF2, so their agreement shows little. RPBE has no dispersion, and can leave a molecule unbound on those structures, which acts as a false barrier to its landing, so its kinetics means little for bulky precursors.", "network": "The steps were listed by rule: the loss of each ligand, the scissions of small fragments, chosen transfers of H and of ligands, and the ways to volatile products. A step outside that list may be faster. A metal complex or silane that any of our cycles doses is taken only in the pose in which it lands, even where a step makes it on the face. Some have a form that is lower by 0.2 to about 2 eV, so such a step can be far too slow. A larger ligand breaks down only by the one or two routes that a rough search with the learned potential PET-MAD found easiest, and takes H in one order. That choice matters: for one Ru precursor, adding other cycles' carbon fragments cut the growth 7 to 600 times, and the precursor's own deposition thousands of times.", "rates": "Harmonic transition-state theory, on the adsorbates' own modes less a saddle's lowest, with those under 50 cm⁻¹ raised to that, and ideal gases with their full entropy. There's no tunnelling, and equivalent paths count once. Diffusion and a molecule's landing in its adsorbed state are assumed to have no barrier. An atom joins or leaves a solid, with no barrier, as a bare adatom. On a flat face a lone one usually lies well above the solid, so the last ligand may leave more easily at a real step or island. A metal atom can also do so with one of the face's O, as at a kink, and in a further run with one halogen. Either can give etching, which may or may not be real. Where DFT's layers of a compound film's own elements, or of Al or Zn, gather into islands, atoms also pass straight between those and the solids, which can speed etching as well as growth, though a step's values are a lone adatom's. Other atoms first have to leave theirs.", "simulation": "Our own mean-field rate equations, with 15 sites a nm² and nothing fitted to measurements, ran from the clean face for up to 100 cycles. Residues can go on building up for thousands, so even a growth that isn't marked as still changing may later fall, or stop. By-products never return, one with a metal, Si or B but no C or H leaves no faster than its vapour pressure in that functional allows (where it isn't also a reactant, and the calculated solids and 100 Pa of O2 can make it up; RPBE's is often many powers of ten above the others', and can give false etching), and the face keeps its structure. In a cycle, residues stay on top and block the face, and a solid that their chemical potentials favour is only noted. The precursor was also run by itself, on the steps that all its cycles on this face share, and once more with its metal's carbides, nitrides, oxides and phosphides free to grow and one atomic layer of the film within reach. Any carbon of its own can also become graphite, with no barrier, in a third such run, and in no other. In those three its own O, and its N except on a nitride, are crowded as its other fragments are. No other solid has a surface of its own, so the model can miss the growth of an oxide that ends a real window. The cycles ended sooner only where they repeated exactly, or were very slow to integrate. Any others are marked as still changing if their deposit varied by over 5% plus 0.005 atoms a nm² in the last 30, unless they swing. A swing's mean can depend on the time steps. Bare foreign adatoms that are under 1e-20 a site name no solid, unless the face also holds islands of them, or bare carbon chains.", "crowding": "A fragment's binding weakens as in DFT's layers of it, or of one with the same two or more atoms other than H, and steeply beyond the densest, which a small cell can make too sharp for a large ligand. Any other, and NH3, is raised by the layer's spreading pressure times its van der Waals footprint, and if it's volatile by at most its binding. Any attraction in DFT's layers is left out, unless single atoms gather into islands. A gas with a calculated vapour pressure counts as volatile above 1e-4 Pa, a sharp switch that can itself start or stop the growth. Only this cycle's own layers lend their curves, so another cycle on this face may crowd the same fragment differently. A molecule that may lie on top of the layer takes almost no room, so one that evaporates slowly can pile up past a layer. A metal complex's saddle is raised as its reactants are, and any other by the mean of its two sides. There are no hydrogen bonds between unlike species, so NH3 and H2O are hindered too much. In 5678 of our rev-vdW-DF2 calculations of a fragment or a saddle in a layer of another, made after this rule was chosen, the mean rise was 0.52 eV, and 0.80 eV by this rule, whose mean error was 0.50 eV (77% of the rises' mean size). 40% of those layers were of O, CO, Cl or F, and 75% on pure metals. A full layer can jam, since a step's products need their whole size in it, which can give a false lack of growth. Growth can be very sensitive to those sizes: making one residue 7% smaller cut one cycle's a hundredfold, and giving fragments that differ only in H their own sizes, in place of one, moved some onsets by over 200 K, in several functionals alike. The model also assumes that H crowds only H, that bare metal atoms crowd only each other, that a co-reactant's own O, N, halogen, Si, B, Al or Zn species crowd only each other (but for O beside a halide or oxide precursor), and that all the rest crowd each other. In DFT's layers those groups do crowd each other. The assumption stands in for a real layer's defects and for reactions on top of it, so the groups' amounts can add up to more than a real face holds. One further run has a single group. Where a layer was calculated in two cells, and its lone fragment binds more strongly in the wider one than in the narrower, that gain is left out, as is any smaller repulsion."}, "checks_against_measurements": ["This model missed our pass mark against published processes (70% of each outcome right, and temperatures within 50 K, better than guessing their median and 75% in order). So did an earlier version, whose cases guided its changes. It ran at its own doses, on flat faces, and is fitted to no case, but wasn't built blind to any. Growth counted, self-limited or not, at any temperature that the paper tried, unless one foreign solid stayed favoured. The figures are rev-vdW-DF2's. Its new cases are too few for a pass. Of 6 processes that grew the metal, it grew it in 3, but all of those are just old cases with one more dose. In 6 that grew an oxide or a nitride, it grew no metal, but nothing else either. For 7 precursors, its temperatures of decomposition were a mean 219 K from the published ones (42% of the absolute temperature; +162 K with its sign), or 120 K (23%; +40 K) if their carbon can become graphite, against 85 K for guessing their median. Many of the published ones are only upper bounds, and one is disputed. On the old cases, which are no test of the changes, it grew the metal in 19 of the 24 that did (RPBE in 4, and rev-vdW-DF2 in 2 if every adsorbate crowds every other), and wrongly in 3 of the 11 that didn't. It was off by 78 K (16%; +58 K) in 18 lowest reported temperatures of growth, against 47 K for guessing, and by 267 K (50%; +255 K) in 8 of decomposition, or 126 K (24%; +37 K) with graphite, against 86 K. Temperatures outside 50 to 650 °C count as those ends, and without graphite 9 of the 15 precursors didn't decompose below 650 °C. Most of the processes that grew the metal burn the ligands of Ru, Rh or Ir, and none confirms the model's growth from a chloride, or of a silicide or an aluminide.", "Against the tabulated enthalpies of 26 whole reactions of 12 precursors (halides, carbonyls and RuO₄), for each molecule of precursor, the mean absolute error was 1.57 eV (47% of the mean size) in rev-vdW-DF2, 1.59 (47%) in r²SCAN+rVV10, 1.94 (57%) in optB88-vdW and 1.76 (52%) in RPBE. Every one was too far uphill in every method, so the methods' spread doesn't show this error. VASP repeated three of them in all but RPBE, and was a further 0.05 to 0.36 eV uphill (2% to 13% of the error). In rev-vdW-DF2, 93 differences between them of over 0.3 eV (5.1 on average) were 15% off, and 95% had the right sign. So rev-vdW-DF2 missed our pass mark (0.5 eV and 15%). For 3 that burn two precursors' ligands, the mean absolute error was 5.53 eV (8.9% of the mean size) in rev-vdW-DF2, 4.46 (7.1%) in r²SCAN+rVV10, 5.67 (9.1%) in optB88-vdW and 4.88 (7.8%) in RPBE. So rev-vdW-DF2 missed our pass mark (the same).", "Against 15 barriers of small molecules on Ru, Rh, Ir and NiAl, derived from measurements (three are those of functionals that match molecular beams, one of them RPBE), the mean absolute error was 0.41 eV (46% of the mean size) in rev-vdW-DF2, 0.50 (55%) in r²SCAN+rVV10, 0.35 (39%) in optB88-vdW and 0.16 (18%) in RPBE. On average rev-vdW-DF2 put the 7 from the gas 0.56 eV (77%) too low, the 5 splittings on the surface 0.29 eV (31%) too low and the 3 recombinations 0.28 eV (22%) too high. In rev-vdW-DF2, 29 differences between them of over 0.2 eV (0.87 on average) were 58% off, and 86% had the right sign. So rev-vdW-DF2 missed our pass mark (0.2 eV and 25%, with differences under 50% off and 85% right in sign). RPBE met it. Trends between faces are barely tested. No measured case had a halogen, a precursor or a large ligand, or was on Mo or a silicide.", "Against 9 binding energies of H, O and small molecules on Ru, Rh and Ir, derived from measurements, the mean absolute error was 0.33 eV (29% of the mean size) in rev-vdW-DF2, 0.49 (43%) in r²SCAN+rVV10, 0.33 (29%) in optB88-vdW and 0.29 (25%) in RPBE. In rev-vdW-DF2, all of them were too strong. RPBE's error is mostly that of NH₃ and two alkanes, which it binds too weakly or not at all. In rev-vdW-DF2, 7 differences between them of over 0.2 eV (0.61 on average) were 25% off, and 100% had the right sign. So rev-vdW-DF2 missed our pass mark (0.2 eV and 25%, with differences under 50% off and 85% right in sign). Trends between faces are barely tested. No measured case had a halogen, a precursor or a large ligand, or was on Mo or a compound."], "this_network": {"fragments": 74, "steps": {"with a saddle": 130, "with no saddle on their lowest proposed path": 3, "with an estimated top": 1, "dropped, since a fragment of theirs falls apart by itself": 1}, "layers": 11}, "how_steps_are_given": "Each functional's list is the reaction energy and the barrier (electronic, in eV), and log10 of the rate constant per second at 200, 300 and 400 °C. All are for the bare face, and count from reactants that lie apart, so crowding changes them. A rate is the constant times each reactant's coverage, and a landing's is for one site at its dose's pressure. The bonds and the prefactor are rev-vdW-DF2's, and the prefactor goes with the electronic barrier at 300 °C. The lists of fastest steps rank only scissions, chosen transfers and desorption, and not additions or most other reverse steps, which may be faster.", "cycle": {"simulation": "rev-vdW-DF2's at 275 °C", "outcome": "self-limited growth", "its last cycle's balance for each Ru atom, to two figures, without traces but with side reactions, which an endless supply of gas can make huge": "Ru(CH2CHCHCH2)(CO)3(g) + 4.1e+06 O3(g) → Ru(s) + 5.5 CO2(g) + 1.6 CO(g) + 3 H2(g) + 6.1e+06 O2(g)", "route": "One closed route along that cycle's net flows, for one unit of Ru. Others run beside it, so its net reaction needn't be the balance.", "net": {"reaction": "Ru(CH2CHCHCH2)(CO)3(g) + 11 O3(g) → Ru(s) + 7 CO2(g) + 3 H2(g) + 11 O2(g)", "electronic energy, and free energy at 200, 300 and 400 °C with each gas at 1 bar, in eV": {"rev-vdW-DF2": [-37.49, -43.37, -44.53, -45.68], "r²SCAN+rVV10": [-42.44, -48.32, -49.48, -50.63], "optB88-vdW": [-38.05, -43.93, -45.1, -46.24], "RPBE": [-38.9, -44.78, -45.95, -47.09]}, "agreement": "The functionals agree on the sign at 300 °C, where they differ by up to 4.95 eV, or 11% of its mean size.", "by_other_methods": {"about": "Enthalpy at 298 K, partly from measurement. The gases and the solid's free atoms are in each method, in Gaussians, with rev-vdW-DF2's vibrations. The atoms condense by their elements' measured enthalpies of sublimation (CRC Handbook, 2000), and a compound forms from its elements in rev-vdW-DF2. It has no spin–orbit coupling, whose lowering of a heavy atom would put deposition further downhill. No rate or simulation uses it. Against the tabulated enthalpies of 12 reductions of gaseous halides and oxides by H₂, the mean absolute error was 0.46 eV (20% of the mean size) in ωB97M-V, 0.55 (23%) in ωB97M(2) and 0.35 (15%) in CCSD(T). So ωB97M-V missed our pass mark (0.5 eV and 15%). On the 26 reactions by which the slabs' methods were checked, the mean absolute error was 0.72 eV (21% of the mean size) in ωB97M-V, 0.85 (25%) in ωB97M(2) and 0.32 (9.4%) in CCSD(T). On the 3 that burn ligands, the mean absolute error was 1.68 eV (2.7% of the mean size) in ωB97M-V, 1.68 (2.7%) in ωB97M(2) and 0.32 (2.1%) in CCSD(T) (on the 1 that gave a value). No scored case had Rh or Ir.", "enthalpy_at_25_°C_eV": {"CCSD(T)": -41.35, "ωB97M-V": -45.22, "ωB97M(2)": -44.08}}}, "doses": [{"dose": "Ru(CH2CHCHCH2)(CO)3", "sum": "Ru(CH2CHCHCH2)(CO)3(g) + 3 O* → Ru(s) + 3 CO2(g) + 4/3 CCHC* + 7/3 H2(g)", "steps": [{"step": "Ru(CH2CHCHCH2)(CO)3(g) → Ru(CH2CHCHCH2)(CO)3*", "rev-vdW-DF2": [-4.23, 0.0, 3.7, 3.7, 3.6], "r²SCAN+rVV10": [-4.88, 0.0, 3.7, 3.7, 3.6], "optB88-vdW": [-4.0, 0.0, 3.7, 3.7, 3.6], "RPBE": [-1.61, 0.0, 3.7, 3.7, 3.6]}, {"step": "Ru(CH2CHCHCH2)(CO)3* → Ru(CH2CHCHCH)(CO)3* + H*", "rev-vdW-DF2": [-0.32, 0.29, 11.2, 11.6, 11.8], "r²SCAN+rVV10": [-0.36, 0.3, 11.1, 11.5, 11.8], "optB88-vdW": [-0.26, 0.34, 10.7, 11.1, 11.4], "RPBE": [-0.28, 0.33, 10.8, 11.3, 11.6], "bonds_at_the_saddle": "C–H 1.58 Å", "log10_prefactor": 14.1}, {"step": "Ru(CH2CHCHCH)(CO)3* → Ru(CO)3* + CH2CHCHCH*", "rev-vdW-DF2": [-0.12, 0.56, 7.6, 8.8, 9.6], "r²SCAN+rVV10": [-0.13, 0.67, 6.5, 7.8, 8.7], "optB88-vdW": [-0.06, 0.49, 8.3, 9.4, 10.1], "RPBE": [-0.17, 0.18, 11.7, 12.1, 12.4], "bonds_at_the_saddle": "Ru–C 2.83 Å", "log10_prefactor": 13.7}, {"step": "Ru(CO)3* → Ru(CO)2* + CO*", "note": "Its top isn't a converged saddle, but is held where a learned potential's was.", "rev-vdW-DF2": [-0.11, 0.21, 11.0, 11.3, 11.6], "r²SCAN+rVV10": [-0.18, 0.24, 10.7, 11.1, 11.4], "optB88-vdW": [-0.08, 0.23, 10.8, 11.2, 11.5], "RPBE": [-0.05, 0.26, 10.4, 10.9, 11.2], "log10_prefactor": 13.2}, {"step": "CH2CHCHCH* → CHCHCHCH* + H*", "rev-vdW-DF2": [-0.45, 0.32, 10.6, 10.9, 11.2], "r²SCAN+rVV10": [-0.52, 0.28, 11.0, 11.2, 11.4], "optB88-vdW": [-0.28, 0.48, 8.9, 9.5, 10.0], "RPBE": [-0.29, 0.47, 9.0, 9.6, 10.0], "bonds_at_the_saddle": "C–H 1.46 Å", "log10_prefactor": 13.7}, {"step": "Ru(CO)2* → Ru(CO)* + CO*", "rev-vdW-DF2": [0.18, 0.41, 9.1, 9.9, 10.5], "r²SCAN+rVV10": [0.25, 0.51, 8.0, 9.0, 9.7], "optB88-vdW": [0.07, 0.33, 10.0, 10.6, 11.1], "RPBE": [-0.23, 0.13, 12.1, 12.4, 12.6], "bonds_at_the_saddle": "Ru–O 3.27 Å", "log10_prefactor": 13.5}, {"step": "CHCHCHCH* → CHCHCHC* + H*", "rev-vdW-DF2": [-0.36, 0.24, 11.6, 11.9, 12.1], "r²SCAN+rVV10": [-0.41, 0.23, 11.7, 12.0, 12.2], "optB88-vdW": [-0.34, 0.26, 11.3, 11.7, 11.9], "RPBE": [-0.34, 0.25, 11.4, 11.8, 12.0], "bonds_at_the_saddle": "C–H 1.58 Å", "log10_prefactor": 14.0}, {"step": "CHCHCHC* → CHCHC* + CH*", "rev-vdW-DF2": [-0.01, 0.83, 4.5, 6.0, 7.0], "r²SCAN+rVV10": [-0.1, 0.87, 4.0, 5.6, 6.7], "optB88-vdW": [-0.03, 0.85, 4.3, 5.8, 6.9], "RPBE": [0.0, 0.84, 4.3, 5.9, 7.0], "bonds_at_the_saddle": "C–C 1.91 Å", "log10_prefactor": 13.3}, {"step": "CHCHC* → CCHC* + H*", "rev-vdW-DF2": [0.09, 0.65, 7.6, 8.6, 9.3], "r²SCAN+rVV10": [0.06, 0.66, 7.5, 8.5, 9.2], "optB88-vdW": [0.17, 0.73, 6.7, 7.9, 8.7], "RPBE": [0.14, 0.7, 7.0, 8.1, 8.9], "bonds_at_the_saddle": "C–H 1.67 Å", "log10_prefactor": 14.3}, {"step": "Ru(CO)* → Ru* + CO*", "rev-vdW-DF2": [-0.19, 0.27, 10.0, 10.5, 10.9], "r²SCAN+rVV10": [-0.21, 0.27, 9.9, 10.5, 10.8], "optB88-vdW": [-0.22, 0.26, 10.1, 10.5, 10.9], "RPBE": [-0.22, 0.31, 9.6, 10.2, 10.6], "bonds_at_the_saddle": "Ru–C 2.84 Å", "log10_prefactor": 12.9}, {"step": "CO* + O* → CO2*", "times": "3", "rev-vdW-DF2": [1.39, 1.67, -4.9, -1.8, 0.4], "r²SCAN+rVV10": [1.45, 1.85, -6.7, -3.3, -0.9], "optB88-vdW": [1.46, 1.68, -5.0, -1.9, 0.3], "RPBE": [1.5, 1.68, -4.9, -1.8, 0.3], "bonds_at_the_saddle": "O–C 1.69 Å", "log10_prefactor": 12.9}, {"step": "CO2* → CO2(g)", "times": "3", "rev-vdW-DF2": [0.5, 0.5, 10.9, 11.8, 12.4], "r²SCAN+rVV10": [0.74, 0.74, 8.3, 9.7, 10.6], "optB88-vdW": [0.45, 0.45, 11.4, 12.2, 12.8], "RPBE": [-0.37, 0.0, 13.0, 13.1, 13.1], "log10_prefactor": 16.2}, {"step": "CH* → C* + H*", "times": "1/3", "rev-vdW-DF2": [0.05, 0.84, 5.2, 6.6, 7.6], "r²SCAN+rVV10": [-0.04, 0.82, 5.4, 6.8, 7.8], "optB88-vdW": [0.11, 0.9, 4.6, 6.1, 7.2], "RPBE": [0.12, 0.9, 4.7, 6.2, 7.2], "bonds_at_the_saddle": "C–H 1.62 Å", "log10_prefactor": 14.1}, {"step": "2 CH* → C2H2*", "times": "1/3", "rev-vdW-DF2": [0.42, 1.22, -0.2, 2.1, 3.7], "r²SCAN+rVV10": [0.53, 1.34, -1.6, 1.0, 2.7], "optB88-vdW": [0.45, 1.23, -0.4, 2.0, 3.6], "RPBE": [0.38, 1.17, 0.3, 2.5, 4.1], "bonds_at_the_saddle": "C–C 2.09 Å", "log10_prefactor": 12.8}, {"step": "C2H2* → CHC* + H*", "times": "1/3", "rev-vdW-DF2": [-0.07, 0.68, 7.3, 8.3, 9.1], "r²SCAN+rVV10": [-0.15, 0.65, 7.6, 8.6, 9.4], "optB88-vdW": [-0.02, 0.73, 6.7, 7.9, 8.8], "RPBE": [-0.01, 0.74, 6.6, 7.8, 8.7], "bonds_at_the_saddle": "C–H 1.59 Å", "log10_prefactor": 14.3}, {"step": "CHC* + C* → CCHC*", "times": "1/3", "rev-vdW-DF2": [0.33, 1.23, 0.0, 2.3, 3.9], "r²SCAN+rVV10": [0.47, 1.34, -1.1, 1.4, 3.1], "optB88-vdW": [0.3, 1.25, -0.1, 2.2, 3.8], "RPBE": [0.27, 1.23, 0.1, 2.3, 3.9], "bonds_at_the_saddle": "C–C 1.90 Å", "log10_prefactor": 13.1}, {"step": "2 H* → H2*, with no saddle by assumption", "times": "7/3", "note": "Many starts of H2* fell apart as they relaxed on the learned potential PET-MAD, so the simulation lets it split and rejoin with no saddle, beside any path that has one. DFT didn't test that.", "reaction_energy_eV": {"rev-vdW-DF2": 0.71, "r²SCAN+rVV10": 0.77, "optB88-vdW": 0.67, "RPBE": 0.66}}, {"step": "H2* → H2(g)", "times": "7/3", "rev-vdW-DF2": [0.52, 0.52, 9.1, 9.9, 10.5], "r²SCAN+rVV10": [0.69, 0.69, 7.3, 8.5, 9.3], "optB88-vdW": [0.44, 0.44, 9.9, 10.6, 11.1], "RPBE": [0.28, 0.28, 11.6, 12.0, 12.3], "log10_prefactor": 14.5}, {"step": "Ru* → Ru(s)", "reaction_energy_eV": {"rev-vdW-DF2": -1.34, "r²SCAN+rVV10": -1.37, "optB88-vdW": -1.26, "RPBE": -1.24}}]}, {"dose": "O3", "sum": "11 O3(g) + 4/3 CCHC* → 4 CO2(g) + 2/3 H2(g) + 11 O2(g) + 3 O*", "steps": [{"step": "O3(g) → O2* + O*", "times": "11", "note": "No minimum was found for O3*, whose pieces stand for it.", "rev-vdW-DF2": [-5.37, 0.0, 5.1, 5.0, 5.0], "r²SCAN+rVV10": [-5.83, 0.0, 5.1, 5.0, 5.0], "optB88-vdW": [-5.46, 0.0, 5.1, 5.0, 5.0], "RPBE": [-4.38, 0.0, 5.1, 5.0, 5.0]}, {"step": "CCHC* → CHC* + C*", "times": "4/3", "rev-vdW-DF2": [-0.33, 0.91, 4.3, 5.9, 7.1], "r²SCAN+rVV10": [-0.47, 0.86, 4.7, 6.3, 7.4], "optB88-vdW": [-0.3, 0.95, 3.9, 5.6, 6.8], "RPBE": [-0.27, 0.96, 3.7, 5.5, 6.7], "bonds_at_the_saddle": "C–C 1.90 Å", "log10_prefactor": 13.9}, {"step": "CHC* + O* → CHCO*", "times": "4/3", "rev-vdW-DF2": [0.84, 2.14, -9.6, -5.6, -2.8], "r²SCAN+rVV10": [0.98, 2.37, -12.0, -7.6, -4.5], "optB88-vdW": [0.85, 2.1, -9.2, -5.3, -2.5], "RPBE": [0.65, 2.05, -8.7, -4.9, -2.2], "bonds_at_the_saddle": "C–O 1.81 Å", "log10_prefactor": 13.2}, {"step": "CHCO* → CO* + CH*", "times": "4/3", "rev-vdW-DF2": [-0.89, 0.36, 10.0, 10.6, 11.1], "r²SCAN+rVV10": [-0.95, 0.43, 9.3, 10.1, 10.6], "optB88-vdW": [-0.99, 0.34, 10.2, 10.8, 11.3], "RPBE": [-1.11, 0.26, 11.1, 11.5, 11.9], "bonds_at_the_saddle": "C–C 1.74 Å", "log10_prefactor": 13.8}, {"step": "O2* → O2(g)", "times": "11", "rev-vdW-DF2": [1.0, 1.0, 5.8, 7.5, 8.7], "r²SCAN+rVV10": [0.82, 0.82, 7.7, 9.1, 10.1], "optB88-vdW": [1.02, 1.02, 5.5, 7.3, 8.5], "RPBE": [0.36, 0.36, 12.6, 13.1, 13.1], "log10_prefactor": 16.3}, {"step": "CH* → C* + H*", "times": "4/3", "values": "as above"}, {"step": "C* + O* → CO*", "times": "8/3", "rev-vdW-DF2": [0.25, 2.28, -10.4, -6.1, -3.2], "r²SCAN+rVV10": [0.44, 2.51, -12.7, -8.1, -4.8], "optB88-vdW": [0.18, 2.3, -10.6, -6.3, -3.3], "RPBE": [-0.21, 2.21, -9.6, -5.5, -2.6], "bonds_at_the_saddle": "C–O 1.77 Å", "log10_prefactor": 13.9}, {"step": "CO* + O* → CO2*", "times": "4", "values": "as above"}, {"step": "CO2* → CO2(g)", "times": "4", "values": "as above"}, {"step": "2 H* → H2*, with no saddle by assumption", "times": "2/3", "values": "as above"}, {"step": "H2* → H2(g)", "times": "2/3", "values": "as above"}]}]}, "competing_reactions": {"fastest_steps_of_each_reactant_and_ligand": {"Ru(CH2CHCHCH2)(CO)3*": [{"step": "Ru(CH2CHCHCH2)(CO)3* → Ru(CH2CHCHCH)(CO)3* + H*", "values": "as above"}, {"step": "Ru(CH2CHCHCH2)(CO)3* → Ru(CO)3* + CH2CHCHCH2*", "rev-vdW-DF2": [-0.12, 0.32, 9.9, 10.5, 10.9], "r²SCAN+rVV10": [-0.14, 0.38, 9.2, 10.0, 10.5], "optB88-vdW": [-0.05, 0.28, 10.3, 10.8, 11.2], "RPBE": [-0.18, 0.3, 10.1, 10.6, 11.0], "bonds_at_the_saddle": "Ru–C 2.33 Å", "log10_prefactor": 13.3}, {"step": "Ru(CH2CHCHCH2)(CO)3* → Ru(CH2CHCHCH2)(CO)2* + CO*", "rev-vdW-DF2": [0.14, 0.7, 6.7, 8.0, 8.9], "r²SCAN+rVV10": [0.19, 0.76, 6.1, 7.5, 8.5], "optB88-vdW": [0.03, 0.7, 6.7, 8.0, 8.9], "RPBE": [-0.37, 0.67, 7.0, 8.2, 9.1], "bonds_at_the_saddle": "Ru–C 2.83 Å", "log10_prefactor": 14.2}, {"step": "Ru(CH2CHCHCH2)(CO)3* → Ru(CH2CHCHCH2)(CO)3(g)", "rev-vdW-DF2": [4.23, 4.23, -26.1, -18.2, -12.6], "r²SCAN+rVV10": [4.88, 4.88, -33.1, -23.9, -17.5], "optB88-vdW": [4.0, 4.0, -23.8, -16.2, -10.9], "RPBE": [1.61, 1.61, 1.8, 4.8, 7.0], "log10_prefactor": 19.0}], "CH2CHCHCH2*": [{"step": "CH2CHCHCH2* → CH2CHCHCH* + H*", "rev-vdW-DF2": [-0.31, 0.34, 10.3, 10.8, 11.1], "r²SCAN+rVV10": [-0.34, 0.34, 10.3, 10.7, 11.1], "optB88-vdW": [-0.27, 0.37, 9.9, 10.5, 10.9], "RPBE": [-0.28, 0.36, 10.0, 10.6, 11.0], "bonds_at_the_saddle": "C–H 1.56 Å", "log10_prefactor": 13.7}, {"step": "CH2CHCHCH2* + O* → CH2CHCHCH* + OH*", "rev-vdW-DF2": [0.42, 1.46, -1.2, 1.4, 3.1], "r²SCAN+rVV10": [0.47, 1.56, -2.3, 0.5, 2.4], "optB88-vdW": [0.43, 1.49, -1.5, 1.1, 2.9], "RPBE": [0.39, 1.46, -1.2, 1.4, 3.2], "bonds_at_the_saddle": "C–H 1.49 Å, H–O 1.27 Å", "log10_prefactor": 14.2}, {"step": "CH2CHCHCH2* → CH2CHCHCH2(g)", "rev-vdW-DF2": [2.5, 2.5, -8.7, -4.0, -0.8], "r²SCAN+rVV10": [2.91, 2.91, -13.0, -7.6, -3.8], "optB88-vdW": [2.27, 2.27, -6.2, -2.0, 1.0], "RPBE": [1.01, 1.01, 7.2, 9.1, 10.4], "log10_prefactor": 18.0}], "CO*": [{"step": "CO* → CO(g)", "rev-vdW-DF2": [2.03, 2.03, -5.3, -1.7, 0.8], "r²SCAN+rVV10": [2.22, 2.22, -7.3, -3.4, -0.6], "optB88-vdW": [1.99, 1.99, -4.8, -1.3, 1.1], "RPBE": [1.65, 1.65, -1.2, 1.7, 3.7], "log10_prefactor": 16.2}, {"step": "CO* → C* + O*", "rev-vdW-DF2": [-0.25, 2.03, -8.7, -5.1, -2.5], "r²SCAN+rVV10": [-0.44, 2.07, -9.1, -5.4, -2.8], "optB88-vdW": [-0.18, 2.13, -9.8, -5.9, -3.2], "RPBE": [0.21, 2.42, -12.9, -8.5, -5.4], "bonds_at_the_saddle": "C–O 1.77 Å", "log10_prefactor": 12.8}]}, "the_precursor_alone": {"about": "One dose and purge of the precursor on the clean face at 400 °C, in rev-vdW-DF2's simulation.", "gases_given_off_less_taken_up_per_nm2": {"CO(g)": 12, "H2(g)": 9.3, "Ru(CH2CHCHCH2)(CO)3(g)": -4.0, "CH2CHCHCH2(g)": 0.0082}, "left_on_each_nm2": {"CCHC*": 5.3}, "one_of_its_routes": "Ru(CH2CHCHCH2)(CO)3(g) → Ru(s) + 4/3 CCHC* + 3 CO(g) + 7/3 H2(g)", "steps": [{"step": "Ru(CH2CHCHCH2)(CO)3(g) → Ru(CH2CHCHCH2)(CO)3*", "values": "as above"}, {"step": "Ru(CH2CHCHCH2)(CO)3* → Ru(CH2CHCHCH)(CO)3* + H*", "values": "as above"}, {"step": "Ru(CH2CHCHCH)(CO)3* → Ru(CO)3* + CH2CHCHCH*", "values": "as above"}, {"step": "Ru(CO)3* → Ru(CO)2* + CO*", "values": "as above"}, {"step": "CH2CHCHCH* → CHCHCHCH* + H*", "values": "as above"}, {"step": "Ru(CO)2* → Ru(CO)* + CO*", "values": "as above"}, {"step": "CHCHCHCH* → CHCHCHC* + H*", "values": "as above"}, {"step": "CHCHCHC* → CHCHC* + CH*", "values": "as above"}, {"step": "CHCHC* → CCHC* + H*", "values": "as above"}, {"step": "Ru(CO)* → Ru* + CO*", "values": "as above"}, {"step": "CO* → CO(g)", "times": "3", "values": "as above"}, {"step": "CH* → C* + H*", "times": "1/3", "values": "as above"}, {"step": "2 CH* → C2H2*", "times": "1/3", "values": "as above"}, {"step": "C2H2* → CHC* + H*", "times": "1/3", "values": "as above"}, {"step": "CHC* + C* → CCHC*", "times": "1/3", "values": "as above"}, {"step": "2 H* → H2*, with no saddle by assumption", "times": "7/3", "values": "as above"}, {"step": "H2* → H2(g)", "times": "7/3", "values": "as above"}, {"step": "Ru* → Ru(s)", "values": "as above"}]}, "by_thermodynamics": {"about": "Each reactant's most favourable overall reaction by itself or with the film, whatever its rate, among the calculated solids and this network's gases, by rev-vdW-DF2's free energy at 300 °C.", "Ru(CH2CHCHCH2)(CO)3": {"reaction": "Ru(CH2CHCHCH2)(CO)3(g) → Ru(s) + 4 C(s) + 3/2 CO2(g) + 3/2 CH4(g)", "electronic energy, and free energy at 200, 300 and 400 °C with each gas at 1 bar, in eV": {"rev-vdW-DF2": [-3.34, -4.27, -4.46, -4.63], "r²SCAN+rVV10": [-3.41, -4.34, -4.52, -4.7], "optB88-vdW": [-3.26, -4.19, -4.38, -4.55], "RPBE": [-2.63, -3.57, -3.75, -3.92]}, "agreement": "The functionals agree on the sign at 300 °C, where they differ by up to 0.77 eV, or 18% of its mean size."}, "O3": {"reaction": "3/2 Ru(s) + O3(g) → 3/2 RuO2(s)", "electronic energy, and free energy at 200, 300 and 400 °C with each gas at 1 bar, in eV": {"rev-vdW-DF2": [-6.59, -5.51, -5.3, -5.09], "r²SCAN+rVV10": [-7.4, -6.32, -6.11, -5.9], "optB88-vdW": [-7.05, -5.96, -5.75, -5.54], "RPBE": [-5.23, -4.15, -3.94, -3.73]}, "agreement": "The functionals agree on the sign at 300 °C, where they differ by up to 2.17 eV, or 41% of its mean size."}}, "decomposition_in_the_gas": {"method": "Single points in Gaussian bases in our DFT code, on PBE0-D3(BJ) structures, for the single steps that a search with the learned potential OrbMol-v2 found likeliest. Saddles have transition-state theory's rates, and bonds that break without one a ceiling, from rejoining at every collision. The rates are for 10 Pa of the vapour in 100 Pa of N2, and are forward ones alone, so less is lost where the products rejoin. Surfaces, chains and routes of several steps aren't counted, and can be far faster. Against 5 measured rates of silanes' and aluminium alkyls' eliminations at high pressure, the rates were off by a mean factor of 18.1 in ωB97M-V, 19.8 in PBE0-D3(BJ) and 86.0 in r²SCAN-D4. As free-energy barriers, in ωB97M-V, 8 differences between them of over 0.2 eV (0.68 on average) were 29% off, and 100% had the right sign. So ωB97M-V missed our pass mark (tenfold, with differences under 50% off and 85% right in sign). No transition metal's rate was checked, nor the slowing at low pressure. These rates aren't in the simulation.", "Ru(CH2CHCHCH2)(CO)3": {"fastest_at_400_°C": "Ru(CH2CHCHCH2)(CO)3 → Ru(CH2CHCHCH2)(CO)2 + CO", "log10 of a ceiling on the calculated channels' forward rate per second at 200, 300 and 400 °C": {"ωB97M-V": [0.9, 3.8, 5.4], "PBE0-D3(BJ)": [-1.2, 2.2, 4.4], "r²SCAN-D4": [-1.7, 1.8, 4.2], "ωB97M(2)": [-0.8, 2.5, 4.7], "CCSD(T)": [0.4, 3.5, 5.2]}}, "O3": {"fastest_at_400_°C": "O3 → O2 + O", "log10 of a ceiling on the calculated channels' forward rate per second at 200, 300 and 400 °C": {"ωB97M-V": [0.5, 1.8, 2.7], "PBE0-D3(BJ)": [0.5, 1.8, 2.7], "r²SCAN-D4": [-1.4, 0.2, 1.4], "ωB97M(2)": [0.3, 1.6, 2.5], "CCSD(T)": [-1.6, 0.1, 1.3]}}}}, "simulated_growth": {"about": "Simulated every 25 °C. Growth is the metal's atoms a nm² in the last cycle, and counts from 0.15. It's unlimited, as in chemical vapour deposition, if it's over 30 or if a dose of the precursor by itself still deposits over a quarter as much after 200 to 1,900 s of it, on the shared steps, which lack any traps or routes that this cycle's add. That deposit may then still be changing, by tenfold or more. What one reactant deposits otherwise is named at about that share, and etching is a net loss of the metal. Such rates assume an endless supply of gas. Self-limited growth needn't be saturated, since the cycle may clear the residues that stop a reactant by itself. A window is where growth is self-limited, the metal's share of the deposit is within 9 at.% of the film's, the precursor doesn't go on depositing with its residues, and no foreign solid is named. One is named only if it's favoured at the end of every dose (in unlimited growth, of the precursor's), among the elements and the incomplete set of compounds, nearly all binary, that were calculated. The face also has to hold over one atom a nm² of each of its foreign elements, even if only in whole ligands, so a solid may be favoured within a window too. Of several, the one that gains most for each of its atoms is named, though another may be more stable. All four functionals put every checked deposition from a halide, a carbonyl or RuO4 too far uphill, by about half of its enthalpy's mean size, so a lack of growth, or etching, may be false even where they agree.", "doubt": "As the precursor lands, a ligand already lets go of much of its hold on the metal, so its binding includes that, and its first barriers aren't those of the whole molecule. Whether a search finds such a form is partly chance, and can make similar precursors' binding differ by over 2 eV. The precursor's carbon has no sink in the model's main runs, so any that stays shuts the face, and limits the growth by assumption. A lack of deposition by the precursor alone, or a window's upper end, is therefore no sign that it's stable. In the other limit, if its carbon can also become graphite with no barrier, which may be too easy, the precursor alone first goes on depositing at 250 °C in rev-vdW-DF2. Only bare C atoms and chains become graphite, so any other fragments can jam the face, and delay that by over 100 K. Whether rev-vdW-DF2 has a window rests on which adsorbates are assumed to crowd each other.", "rev-vdW-DF2": {"outcomes": {"50 to 75 °C": "no growth of Ru, with solid RuO2 favoured", "100 °C": "self-limited growth, with solid RuO2 favoured", "125 to 650 °C": "self-limited growth"}, "°C": [100, 150, 200, 250, 300, 350, 400], "Ru in a cycle": [1.3, 3.5, 3.9, 4.0, 4.0, 4.1, 4.5], "Ru from the precursor alone, with no sink for its carbon": [0, 0, 0, 0, 0, 0, 0], "Ru from the precursor alone, if its residues can form solids, and its carbon graphite, with no barrier": [0.025, 0, 0, 5.3, 5.7, 14, 120], "C left in broken ligands by its first dose": [8.1, 15, 16, 16, 16, 16, 16], "at_75_°C_where_the_cycles_give_no_growth": {"left_on_each_nm2": {"O*": 16, "CCHC*": 3.8, "H*": 1.4, "RuO(CH2CHCHCH2)*": 0.65}}}, "r²SCAN+rVV10": {"outcomes": {"50 to 75 °C": "no growth of Ru, with solid RuO2 favoured", "100 °C": "self-limited growth, with solid RuO2 favoured", "125 to 650 °C": "self-limited growth"}, "°C": [100, 150, 200, 250, 300, 350, 400], "Ru in a cycle": [1.5, 2.8, 3.7, 4.0, 4.0, 4.0, 4.2], "Ru from the precursor alone, with no sink for its carbon": [0.024, 0, 0, 0, 0, 0, 0], "Ru from the precursor alone, if its residues can form solids, and its carbon graphite, with no barrier": [0.024, 0, 0, 5.3, 5.4, 7.7, 42], "C left in broken ligands by its first dose": [7.7, 11, 16, 16, 16, 16, 16], "at_75_°C_where_the_cycles_give_no_growth": {"left_on_each_nm2": {"O*": 16, "H*": 7.8, "CCHC*": 1.9, "CHCHC*": 1.1}, "most_limiting_step": "The face is still slowly filling with O, of which the doses remove less than they bring."}}, "optB88-vdW": {"outcomes": {"50 to 200 °C": "no growth of Ru, with solid RuO2 favoured", "225 to 600 °C": "self-limited growth", "625 to 650 °C": "self-limited growth; the precursor by itself deposits more if its residues can form RuC (which is unstable to its elements at 300 °C, and so stands for an impure film)"}, "°C": [100, 150, 200, 250, 300, 350, 400], "Ru in a cycle": [0, 0, 0, 3.9, 4.0, 4.1, 4.5], "Ru from the precursor alone, with no sink for its carbon": [0, 0, 0, 0, 0, 0, 0], "Ru from the precursor alone, if its residues can form solids, and its carbon graphite, with no barrier": [0, 0.007, 0, 5.1, 5.5, 10, 80], "C left in broken ligands by its first dose": [8.6, 15, 15, 16, 16, 16, 16], "at_200_°C_where_the_cycles_give_no_growth": {"left_on_each_nm2": {"O*": 16, "CCHC*": 5.2, "RuO(CH2CHCHCH2)*": 0.062}, "most_limiting_step": "CCHC* → CHC* + C*, in the dose and purge of O3. Its barrier on the bare face is 0.95 eV. Made ten times faster both ways, it raises the growth a few cycles later from 0.00024 to 3, the most of 3 tried that pile up no residue. Over the last 20 of 200 more cycles the mean growth is 3 with that haste, and 0.00035 without."}}, "RPBE": {"outcomes": {"50 to 125 °C": "no growth of Ru, with solid C favoured", "150 °C": "no growth of Ru, with solid RuO2 favoured", "175 °C": "self-limited growth, with solid C favoured", "200 to 525 °C": "self-limited growth", "550 to 650 °C": "etching"}, "°C": [100, 150, 200, 250, 300, 350, 400], "Ru in a cycle": [0, 0.099, 2.3, 3.8, 4.5, 4.9, 4.5], "Ru from the precursor alone, with no sink for its carbon": [0, 0, 0.007, 0, 0, 0, 0], "Ru from the precursor alone, if its residues can form solids, and its carbon graphite, with no barrier": [0, 0, 1.3, 5.3, 68, 990, 8400], "C left in broken ligands by its first dose": [12, 12, 12, 13, 16, 16, 15], "at_150_°C_where_the_cycles_give_no_growth": {"left_on_each_nm2": {"O*": 15, "CCHCHC*": 2.8}, "most_limiting_step": "CCHCHC* → CHCHC* + C*, in the dose and purge of O3. Its barrier on the bare face is 1.35 eV. Made ten times faster both ways, it raises the growth a few cycles later from 0.099 to 0.87, the most of 21 tried that pile up no residue. Over the last 20 of 200 more cycles the mean growth is 0.86 with that haste, and 0.099 without."}}, "rev-vdW-DF2, if every adsorbate crowds every other": {"50 to 125 °C": "no growth of Ru, with solid RuO2 favoured", "150 to 325 °C": "no growth of Ru, with solid C favoured", "350 to 400 °C": "no growth of Ru, with solid RuO2 favoured", "425 °C": "self-limited growth, with solid C favoured", "450 to 525 °C": "no growth of Ru, with solid RuO2 favoured", "550 to 575 °C": "etching", "600 to 650 °C": "etching; the precursor by itself deposits more if its residues can form RuC (which is unstable to its elements at 300 °C, and so stands for an impure film)"}}, "one_simulated_cycle": {"about": "Cycle 3 of rev-vdW-DF2's simulation at 275 °C, on each nm². Only the largest amounts are given.", "doses": [{"dose": "Ru(CH2CHCHCH2)(CO)3", "gases_given_off_less_taken_up": {"H2(g)": 9.2, "CO(g)": 6.2, "CO2(g)": 5.8, "Ru(CH2CHCHCH2)(CO)3(g)": -4.0, "H2O(g)": 0.033}, "left_after_its_purge": {"O*": 9.9, "CCHC*": 5.3}}, {"dose": "O3", "gases_given_off_less_taken_up": {"O2(g)": 24000000, "O3(g)": -16000000, "CO2(g)": 16, "H2(g)": 2.6, "H2O(g)": 0.078}, "left_after_its_purge": {"O*": 16}}]}, "simulated_window_up_to_400_°C": {"rev-vdW-DF2": "125 to 400 °C", "r²SCAN+rVV10": "125 to 400 °C", "optB88-vdW": "225 to 400 °C", "RPBE": "200 to 400 °C", "agreement": "All have one, and share 225 to 400 °C.", "rev-vdW-DF2, if every adsorbate crowds every other": "none", "what the precursor's own deposition leaves of each window if its carbon can also become graphite with no barrier": {"rev-vdW-DF2": "125 to 225 °C", "r²SCAN+rVV10": "125 to 225 °C", "optB88-vdW": "225 °C", "RPBE": "none"}, "caveat": "Within rev-vdW-DF2's window, a long dose of the precursor by itself favours solid C. It might go on decomposing on that solid, which the model can't show, so a real window may end far lower.", "solids_within_a_cycle": "At 275 °C rev-vdW-DF2 favours solid C after Ru(CH2CHCHCH2)(CO)3, by 1.00 eV an atom; and RuO2 after O3, by 0.82 eV an atom. The model keeps such atoms on top, for another dose to remove, so a real film may be less pure, or that solid.", "self-limited growth, without the window's other conditions": {"rev-vdW-DF2": "100 to 400 °C", "r²SCAN+rVV10": "100 to 400 °C", "optB88-vdW": "225 to 400 °C", "RPBE": "175 to 400 °C"}}}